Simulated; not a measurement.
{"formula": "RbBiCl14", "space_group": "P1", "property": "relaxed structure and formation energy", "method": {"name": "r²SCAN+rVV10", "program": "dft", "known_error": "On layered crystals in our tests, it missed measured formation enthalpies by 0.08 eV per atom and volumes by 1.9% on average. Its competing phases and elements may have used any of our builds. Put on one zero, their energies agreed within 0.13 meV per atom in nine of ten, but about one magnetic run in fifty ended in another state."}, "notes": ["DFT took every step of the relaxation. No distortion of lower symmetry was looked for, except any that an order of spins or orbitals brings, so the crystal may be unstable against one.", "The values with spin–orbit coupling rest on a further run, with no atom moved. All the others leave it out. In our tests on four compounds of Pb, formation energies lay 0.12 eV per atom below measured enthalpies on average without the coupling, and 0.03 below with it.", "The hull is built from a list of measured and predicted phases of these elements, in the same method. Most of those were relaxed by a learned potential and then loosely by DFT, which in a few left the potential's cell as it was.", "Without spin–orbit coupling, which lowers free atoms of Tl, Pb, Bi and Po, the cohesive energy is too high.", "A label such as Cl1 counts that element's sites, in the structure's order.", "The formation energy is relative to bcc Rb, rhombohedral Bi and Cl₂ molecules.", "The gap of a halide in r²SCAN+rVV10 is typically 25 to 35% too narrow, by our tests."], "caution": "Some of these results are doubtful; see the notes after them.", "values": {"formation_energy_eV_per_atom": -0.699, "energy_above_hull_meV_per_atom": 47, "cohesive_energy_eV_per_atom": 2.06, "band_gap_eV": 2.67, "gap_is_direct": true, "least_direct_gap_eV": 2.67, "density_g_per_cm3": 2.85, "volume_Å3_per_atom": 28.77, "magnetic_order": "none", "formation_energy_with_spin_orbit_eV_per_atom": -0.675, "band_gap_with_spin_orbit_eV": 2.64, "least_direct_gap_with_spin_orbit_eV": 2.64, "dimensions_of_bonding": 2, "is_polar": true, "nearest_neighbours_Å": {"Cl–Cl": 2.02, "Bi–Cl": 2.51, "Rb–Cl": 3.31}, "neighbours": {"Rb": "11 Cl at 3.31 to 3.85 Å [2 more Cl at 4.47 to 4.50 Å]", "Bi": "7 Cl (4 at 2.51 to 2.70 and 3 at 3.07 to 3.44 Å) [1 more Cl at 3.80 Å]", "Cl1": "1 Cl at 2.04 Å, 1 Bi at 3.39 Å and 1 Rb at 3.67 Å", "Cl2, Cl3, Cl7, Cl9 and Cl10": "1 Cl at 2.02 to 2.04 Å and 1 Rb at 3.42 to 3.53 Å", "Cl4, Cl6 and Cl8": "1 Bi at 2.51 to 2.68 Å and 1 Rb at 3.37 to 3.59 Å", "Cl5": "1 Cl at 2.04 Å and 1 Rb at 3.85 Å", "Cl11": "2 Cl at 2.08 and 2.74 Å (168° apart) and 1 Bi at 3.07 Å", "Cl12 and Cl14": "1 Cl at 2.04 to 2.08 Å", "Cl13": "1 Bi at 2.70 Å, 1 Cl at 2.74 Å (Bi–Cl–Cl 69°) and 1 Rb at 3.31 Å"}, "lowest_mixture_of_other_formulas": [{"formula": "Cl2", "space_group": "Cmce", "share_of_atoms": 0.625, "formation_energy_eV_per_atom": -0.207, "structure_is_from": "the Materials Project"}, {"formula": "RbBi2Cl7", "space_group": "P-1", "share_of_atoms": 0.208, "formation_energy_eV_per_atom": -1.485, "structure_is_by_analogy": true}, {"formula": "Rb2BiCl5", "space_group": "Pnma", "share_of_atoms": 0.167, "formation_energy_eV_per_atom": -1.843, "structure_is_from": "Alexandria"}], "energy_above_that_mixture_meV_per_atom": 47}, "structure": {"cell": {"a": 8.79, "b": 8.949, "c": 8.636, "alpha": 82.14, "beta": 64.01, "gamma": 50.38}, "sites": [["Rb", "1a", 0, 0, 0], ["Bi", "1a", 1.1018, 0.4382, 0.2612], ["Cl", "1a", 0.0993, 0.2093, 0.6086], ["Cl", "1a", 0.0522, 0.7935, 0.6556], ["Cl", "1a", -0.0881, 0.1827, 0.3931], ["Cl", "1a", 0.2963, 0.0807, 0.1028], ["Cl", "1a", 0.1476, 0.318, 0.7584], ["Cl", "1a", 0.4454, 0.3317, 0.2584], ["Cl", "1a", 0.547, 0.6206, 0.9233], ["Cl", "1a", 0.1993, 0.5037, 0.954], ["Cl", "1a", 0.5628, 0.6967, 0.6889], ["Cl", "1a", 0.7477, 0.9033, -0.1469], ["Cl", "1a", 0.6203, 0.748, 0.3169], ["Cl", "1a", 0.4897, 0.6259, 0.3011], ["Cl", "1a", 0.8541, 0.8323, 0.3529], ["Cl", "1a", 0.6256, 0.2816, 0.6127]], "relaxed_in": "r²SCAN+rVV10", "before_relaxation": {"source": "a calculated one from the Alexandria database", "space_group": "P1", "cell": {"a": 8.81, "b": 9.272, "c": 9.715, "alpha": 87.87, "beta": 63.85, "gamma": 63.17}, "sites": [["Rb", "1a", 0, 0, 0], ["Bi", "1a", 0.9115, 0.3765, 0.3654], ["Cl", "1a", 0.0371, 0.179, 0.671], ["Cl", "1a", 0.0373, 0.7078, 0.722], ["Cl", "1a", 0.0798, 0.045, 0.2924], ["Cl", "1a", 0.1938, 0.3725, 0.1383], ["Cl", "1a", 0.2385, 0.1899, 0.7173], ["Cl", "1a", 0.2945, 0.5876, 0.525], ["Cl", "1a", 0.4015, 0.6357, 0.9414], ["Cl", "1a", 0.5211, 0.192, 0.7818], ["Cl", "1a", 0.547, 0.6786, 0.7216], ["Cl", "1a", 0.6515, 0.9189, 0.0141], ["Cl", "1a", 0.6894, 0.8331, 0.2038], ["Cl", "1a", 0.7196, 0.4007, 0.228], ["Cl", "1a", 0.7523, 0.7158, 0.4412], ["Cl", "1a", 0.7669, 0.1199, 0.5632]]}}, "notes_on_the_results": {"notes": ["The crystal's relaxation moved far from the starting structure.", "The strongest bonds, judged by their lengths, form layers and separate Cl₂ groups, and the shortest contact between those is Cl–Cl at 2.74 Å.", "Started from a learned potential's guess instead, DFT relaxes the crystal into another form, which isn't clearly lower.", "No moments survive from a start with parallel spins.", "The band gap is direct, at the zone-boundary point k = (0.5, 0.5, 0). Here k is in the reciprocal axes of the conventional cell."]}, "run_times": {"relaxation_and_ground_state": ["The learned potential PET-MAD, first guess at the structure, which DFT may not use (16 atoms): 24 s on 4 vCPUs (AMD EPYC).", "r²SCAN+rVV10 single point, 3 runs (16 atoms, 3×3×3 k-mesh): from 8 s to 19 s (spin-polarised) on 16 vCPUs, summing to 37 s.", "r²SCAN+rVV10 relaxation, 7 runs (16 atoms): from 10 s (3×3×3 k-mesh, 2 steps) to 91 s (3×3×3 k-mesh, 23 steps) on 16 vCPUs (Intel Xeon), summing to 3.7 min.", "r²SCAN+rVV10 single point with band energies, 3 runs (16 atoms, 3×3×3 k-mesh): from 7 s (bands at 30 k-points) to 27 s (bands at 106 k-points) on 16 vCPUs, summing to 47 s.", "r²SCAN+rVV10+SOC single point with band energies (16 atoms, 3×3×3 k-mesh, bands at 15 k-points): 31 s on 16 vCPUs (Intel Xeon).", "Together these used 92 vCPU-minutes."]}}